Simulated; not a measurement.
{"formula": "La5ON4", "space_group": "Immm", "property": "optical response and colour of a metal", "method": {"name": "r²SCAN", "program": "dft", "known_error": "In our tests on 21 metals, its reflectance near 633 nm missed the measured one by 4 percentage points in the median, but by 19 to 28 in copper, TiN and AuAl₂, and in an earlier test by 38 in VN."}, "notes": ["The spectrum is that of independent particles, without local fields or spin–orbit coupling. The free electrons' damping isn't calculated, but taken as 0.1 eV. The transitions between bands are smeared by 0.1 eV, and their lifetimes, which would smooth peaks and dips, are left out.", "A reflectance is a flat surface's at normal incidence, and the colour is that of its mirror reflection in daylight. They and ε are means over polarisations. The film is free-standing and has that mean ε, and the sunlight is AM1.5G. The sphere is far smaller than the wavelength, and a value for a range is a mean over photon energy.", "r²SCAN misplaces the f levels of La, so the transitions from or to them are unreliable.", "The lowest plasmon is taken as the first energy at which ε₁ rises through zero with an ε₂ under 2, or under 5 if that zero is sharp. The strongest peak of energy loss can lie far higher."], "structure": {"cell": {"a": 3.726, "b": 5.265, "c": 18.659}, "sites": [["La", "2a", 0, 0, 0], ["La", "4i", 0, 0, 0.1998], ["La", "4i", 0, 0, 0.3973], ["O", "2d", 0.5, 0, 0.5], ["N", "4j", 0.5, 0, 0.0979], ["N", "4j", 0.5, 0, 0.3045]], "relaxed_in": "r²SCAN", "starting_structure": "a calculated one from the Alexandria database"}, "values": {"unscreened_plasma_energy_of_free_electrons_eV": 3.33, "least_unscreened_plasma_energy_over_polarisations_eV": 2.98, "polarisation_of_plasmon_and_onset": "along b", "lowest_plasmon_eV": 1.3, "interband_onset_eV": 1.75, "width_of_clear_window_above_plasmon_eV": 0.46, "reflectance_percent": {"450 nm": 20, "550 nm": 19, "633 nm": 17, "650 nm": 16}, "permittivity_at_633_nm": {"ε1": 5.2, "ε2": 2.0}, "interband_ε2": {"0.5 eV": 5.2, "0.75 eV": 1.3, "1 eV": 0.48, "1.25 eV": 0.26, "1.5 eV": 0.32, "2 eV": 2.0, "3 eV": 3.1, "5 eV": 5.6}, "colour_CIELAB": {"L*": 51, "a*": -2, "b*": -1, "C*": 2}, "sunlight_absorbed_by_an_opaque_piece_percent": 67, "daylight_through_a_10_nm_film_percent": 72, "width_of_hyperbolic_range_eV": 0.0, "absorption_of_a_small_sphere_in_water_um2_per_um3": {"400 to 700 nm": 8.5, "700 to 1350 nm": 20}, "mean_interband_ε2_from_800_to_2500_nm": 1.0}, "ground_state": {"method": "r²SCAN", "program": "dft", "energy_above_hull_meV_per_atom": 2, "magnetic_order": "none"}, "notes_on_the_results": {"notes": ["The free electrons' plasma energy is 3.33 eV (3.4 along a, 3.6 along b and 3.0 along c). The plasmon is given for light polarised along b, where the crystal conducts best. With the transitions between bands, the lowest plasmon lies at 1.30 eV, where that polarisation's ε₁ rises through zero and ε₂, with the free electrons' part, is 0.80. By axis, the lowest plasmons are: 1.32 eV along a, 1.30 eV along b and 1.35 eV along c.", "For light polarised along b, the ε₂ of the transitions between bands first reaches 1 at 1.75 eV. It stays under 1 from the plasmon up to 1.75 eV, which is a clear window of 0.46 eV.", "Between 0.5 and 5 eV, a small sphere of it in water absorbs with its most prominent peak at 1.11 eV, where its cross-section for each volume is 98 μm² per μm³ and ε is −3.4 + 0.97i for the polarisation that absorbs most. The sphere's plasmon needs ε₁ near −3.5 and a small ε₂."]}, "run_times": {"this_property": ["r²SCAN single point with independent-particle optics (10 atoms, 336 k-points, 114 empty bands, k·p interpolation between the k-points): 85 min on 4 vCPUs (AMD EPYC)."]}}